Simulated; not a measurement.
{"formula": "Y4PdAl3", "space_group": "P4/mmm", "property": "plasma frequency and Fermi velocity", "method": {"name": "r²SCAN", "program": "The DFT code and BoltzTraP2 26.3.1", "known_error": "In our tests on 28 metals, its plasma frequencies missed the measured ones by 13% in the median and were mostly too high, most of all in the magnets Fe and FeSn, at 1.7 and 2.6 times the measured."}, "notes": ["BoltzTraP2 interpolated the bands from 128 irreducible k-points. The sums over the Fermi surface are at 300 K, without spin–orbit coupling. The plasma frequency is Drude's, unscreened. All electrons are taken to have one mean free path λ, which isn't calculated. Correlations that make electrons heavier are left out."], "structure": {"cell": {"a": 3.578, "c": 14.332}, "sites": [["Y", "2g", 0, 0, 0.1176], ["Y", "2g", 0, 0, 0.3726], ["Pd", "1c", 0.5, 0.5, 0], ["Al", "1d", 0.5, 0.5, 0.5], ["Al", "2h", 0.5, 0.5, 0.2461]], "relaxed_in": "r²SCAN", "starting_structure": "a calculated one from the Alexandria database"}, "values": {"plasma_frequency_eV": 3.12, "rms_fermi_velocity_1e5_m_per_s": 5.02, "resistivity_times_mean_free_path_1e-16_ohm_m2": 26.3, "lowest_plasma_frequency_eV": 2.28, "highest_plasma_frequency_eV": 3.47, "resistivity_times_mean_free_path_along_best_axis_1e-16_ohm_m2": 21.6, "resistivity_times_mean_free_path_along_worst_axis_1e-16_ohm_m2": 46.7}, "ground_state": {"method": "r²SCAN", "program": "dft", "energy_above_hull_meV_per_atom": 42, "magnetic_order": "none"}, "notes_on_the_results": {"notes": ["The plasma frequency is 3.47 eV in the ab plane and 2.28 along c, with a root mean square of 3.12. On their own k-mesh, these sums have 0.34 states per eV and atom at the Fermi level.", "The resistivity times λ is 21.6 × 10⁻¹⁶ Ω m² in the ab plane and 46.7 along c, with a harmonic mean of 26.3."]}, "run_times": {"this_property": ["r²SCAN single point with band energies, 2 runs (8 atoms, 256 k-points): 15 s (bands at 56 k-points) and 17 s (bands at 128 k-points) on 4 vCPUs (AMD EPYC).", "r²SCAN single point with band energies (8 atoms, 256 k-points, bands at 320 k-points): 9 s on 16 vCPUs (AMD EPYC).", "BoltzTraP2, band interpolation and Boltzmann transport, 2 runs (8 atoms): 5 s (7 bands, 56 irreducible k-points) and 5 s (6 bands, 128 irreducible k-points) on 4 vCPUs (AMD EPYC).", "Together these used 5.2 vCPU-minutes."]}}